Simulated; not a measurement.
{"material": "amorphous SiO₂/largely crystalline HfO₂ with an oxide layer of 75% Ag and 25% Be", "family": "dipole layers between amorphous silica and largely crystalline hafnia", "design": {"dopant": "Be", "codopant": "Ag", "share": 75}, "added_cations_1e14_per_cm2": {"Ag": 5.44, "Be": 1.81}, "method": "Learned potentials made this structure. NEP89 quenched the two films, and PET-MAD relaxed them, and then, with every mass set to 25 u, melted the middle of the stack at 5000 K, held it at 3200 K for 4.5 ps, cooled it to 1400 K in 9 ps and then to 100 K, and relaxed it. r²SCAN at 500 eV (PAW, Γ point, dipole correction) then relaxed it for up to 12 steps, towards 0.12 eV/Å. Atoms tagged 0 stayed where the potentials put them, and those tagged 2 moved as one body. The undoped stacks' and crystalline oxides' values were calculated beforehand in the DFT code, with the same PAW files. A threshold shift is the vacuum step of a blank, which is the same stack with a layer of HfO₂, less this stack's.", "check_against_measurements": "This method missed its check: for six elements, differences between mean shifts were 0.32 V off, where 0.25 was allowed and predicting no change gives 0.44. That supports a large change's direction, and not its size. The other quantities are unchecked. No measured shift was compared for Ag. No measured shift was compared for Be.", "limits": "There is no silicon channel, gate metal or fixed charge, and the layer was put at the interface by hand. The potentials have no explicit long-range electrostatics. PET-MAD's energies favour large dipoles more than r²SCAN's do, so it probably exaggerates differences between layers. The slab's free faces can set its gap. The melt's height is fixed by an assumed volume for each oxide, which the added thickness mostly repeats.", "note": "This is one small glass. Its step scatters from glass to glass by 0.6 to 1.2 V, depending on the layer, so only the mean of many is a prediction. A state's shares are as the DFT code divides it among the atoms, and another division would give other shares.", "zero_of_the_shifts": "The blank only adds HfO₂ to HfO₂, which should shift nothing, yet its vacuum step lies 0.26 ± 0.05 V from that of the stack with no layer, for an unknown cause. So the zero of these shifts is unsure by about that much, and those from the blank were mostly more negative than the measured ones.", "threshold_shift_of_all_cells_V": {"mean": -0.872, "standard_error": 0.078, "cells": 122, "mean_from_the_stack_with_no_layer": -0.612}, "r2SCAN": {"vacuum_step_hafnia_less_silica_eV": -0.897, "slab_gap_eV": 2.273, "highest_filled_state_shares": {"O": 0.47, "Si": 0.0, "Hf": 0.03, "Ag": 0.49, "Be": 0.0}, "lowest_empty_state_shares": {"O": 0.37, "Si": 0.03, "Hf": 0.03, "Ag": 0.56, "Be": 0.0}, "threshold_shift_V": -0.662, "largest_force_left_eV_per_angstrom": 0.087, "dopants": {"Ag": {"effective_coordination_number": 3.31, "oxygen_bond_angstrom": 2.313, "share_of_its_oxygens_on_Si": 0.39, "share_of_its_oxygens_on_Hf": 0.67}, "Be": {"effective_coordination_number": 3.16, "oxygen_bond_angstrom": 1.603, "share_of_its_oxygens_on_Si": 0.0, "share_of_its_oxygens_on_Hf": 1.0}}, "Si_O_Si_bridges": 45, "oxygens_on_one_Si": 6, "O_O_bonds": 0}, "structure_from_the_learned_potentials": {"cell_angstrom": [10.5, 10.5, 28.0], "elements": "O O Si O O O O Si Si O O Si O O O Si O O Si Si Si O O Si O O O Si O O Si Si O O O O O Si Si O O O Si Si O O Si O O Si O O O O O O O O O Si O Si Si O O O O Si Si O O Si O Hf O Hf O Hf Hf O O Hf Hf O O O O Hf O O O O O O O Hf O Hf O Hf O Hf O O Hf O O Hf O O O Hf O Hf O O O O O Hf O O O Hf O O O O Hf Hf O Hf Hf Hf O O O Hf O O O O O Hf Ag Ag Be O O Be O O Ag Ag Ag O Ag", "tags": "0111010001010011100100100000110011000100101011101110101000011010111101111122111211212222112221121111121221112222222211111211121212211212222112221111111111111", "positions_angstrom": [[2.293, 9.936, 7.429], [7.725, 0.608, 10.404], [6.232, 9.355, 13.433], [2.739, 5.883, 10.716], [10.026, 10.475, 7.634], [9.293, 7.304, 12.356], [7.614, 9.796, 6.325], [3.198, 8.731, 6.835], [0.568, 2.601, 8.902], [3.958, 1.769, 13.251], [9.346, 1.275, 5.537], [3.993, 9.806, 11.392], [1.461, 1.271, 8.91], [9.196, 4.045, 5.669], [6.019, 3.043, 12.181], [6.532, 5.859, 9.945], [7.357, 0.012, 13.271], [6.15, 9.936, 8.481], [1.002, 10.329, 8.329], [7.328, 3.813, 11.72], [3.392, 6.002, 7.711], [3.493, 7.612, 7.988], [7.621, 5.252, 12.59], [0.441, 7.893, 6.034], [5.853, 1.203, 6.519], [0.282, 7.858, 7.676], [1.754, 5.787, 7.777], [6.083, 5.442, 6.976], [7.187, 4.384, 10.207], [4.971, 0.293, 10.58], [0.398, 6.431, 8.486], [9.341, 2.633, 6.458], [5.253, 6.005, 10.912], [3.646, 3.421, 11.108], [2.081, 8.043, 5.762], [0.166, 2.857, 7.36], [4.703, 9.292, 6.353], [2.932, 4.401, 10.038], [6.062, 10.117, 6.864], [10.09, 9.16, 5.453], [3.011, 7.171, 15.52], [6.029, 2.026, 8.98], [3.913, 6.792, 11.413], [9.2, 10.286, 6.229], [0.838, 9.436, 9.665], [1.485, 3.764, 9.596], [0.964, 9.865, 11.206], [9.614, 5.577, 7.891], [10.224, 0.428, 11.546], [4.418, 3.134, 12.535], [9.734, 2.301, 9.755], [6.267, 6.156, 8.419], [3.859, 8.304, 10.777], [4.55, 5.86, 6.51], [2.472, 10.424, 11.55], [10.116, 6.56, 5.523], [7.469, 5.895, 6.203], [5.995, 3.833, 6.98], [8.076, 2.392, 7.438], [6.259, 0.569, 9.654], [4.76, 9.618, 12.802], [9.087, 5.544, 6.314], [9.044, 1.424, 10.922], [3.85, 4.76, 8.681], [0.962, 8.418, 11.994], [0.79, 5.73, 12.653], [7.566, 6.958, 10.524], [0.258, 6.922, 11.728], [6.465, 2.39, 7.462], [8.537, 2.696, 11.898], [0.23, 6.608, 10.095], [7.78, 6.902, 12.123], [6.086, 4.387, 18.905], [0.84, 0.56, 18.448], [4.428, 0.541, 20.537], [7.92, 1.803, 22.116], [6.795, 7.912, 12.888], [0.936, 5.927, 18.353], [3.926, 1.473, 15.234], [6.166, 2.954, 22.545], [4.522, 1.729, 17.392], [4.335, 5.888, 14.803], [9.666, 4.388, 21.014], [3.018, 10.266, 15.557], [4.427, 5.79, 20.532], [9.673, 0.512, 22.49], [0.916, 0.546, 20.533], [4.422, 7.05, 22.113], [4.569, 8.978, 17.269], [6.109, 6.911, 18.204], [9.675, 8.203, 22.543], [7.923, 8.519, 20.73], [4.425, 8.517, 20.725], [7.708, 4.44, 16.838], [1.147, 2.328, 17.836], [4.421, 1.803, 22.116], [0.727, 9.864, 16.87], [4.334, 5.764, 18.393], [9.488, 10.139, 18.831], [6.193, 3.159, 17.23], [5.944, 9.533, 15.024], [0.917, 1.803, 22.115], [2.492, 2.73, 15.633], [0.917, 3.27, 20.724], [0.919, 7.054, 22.11], [2.61, 10.02, 18.785], [4.645, 4.756, 16.63], [7.57, 0.721, 15.154], [6.176, 0.512, 22.488], [4.42, 3.264, 20.721], [2.669, 5.761, 22.476], [9.673, 9.64, 21.017], [7.916, 5.796, 20.533], [2.668, 4.384, 21.011], [7.917, 3.269, 20.726], [0.911, 5.794, 20.53], [4.281, 4.292, 13.634], [2.661, 4.647, 18.923], [5.985, 6.818, 15.238], [9.618, 8.559, 17.356], [0.708, 7.409, 16.838], [2.67, 8.201, 22.542], [6.039, 2.046, 15.394], [4.584, 0.09, 18.427], [9.683, 4.672, 18.873], [6.17, 5.761, 22.489], [9.625, 7.206, 18.831], [6.17, 8.202, 22.547], [6.426, 8.205, 16.577], [6.176, 9.636, 21.019], [7.928, 0.545, 20.535], [2.496, 8.59, 16.822], [7.997, 5.861, 18.355], [6.168, 4.388, 21.016], [8.079, 9.665, 16.419], [9.668, 2.954, 22.543], [2.67, 0.511, 22.484], [7.922, 7.05, 22.117], [2.669, 2.952, 22.541], [6.425, 9.97, 18.909], [2.801, 7.128, 18.302], [0.922, 8.52, 20.719], [9.666, 5.762, 22.486], [2.673, 9.636, 21.016], [10.099, 3.804, 13.378], [9.426, 2.764, 17.464], [1.756, 3.378, 16.856], [1.092, 4.756, 16.73], [3.856, 6.868, 12.998], [7.725, 0.476, 18.894], [8.235, 7.152, 16.732], [9.072, 1.874, 14.836], [0.602, 1.911, 15.082], [7.922, 5.162, 14.836], [0.988, 5.637, 14.791], [7.418, 1.687, 17.901], [2.509, 8.791, 13.834]]}, "structure_after_r2SCAN": {"cell_angstrom": [10.5, 10.5, 28.0], "elements": "O O Si O O O O Si Si O O Si O O O Si O O Si Si Si O O Si O O O Si O O Si Si O O O O O Si Si O O O Si Si O O Si O O Si O O O O O O O O O Si O Si Si O O O O Si Si O O Si O Hf O Hf O Hf Hf O O Hf Hf O O O O Hf O O O O O O O Hf O Hf O Hf O Hf O O Hf O O Hf O O O Hf O Hf O O O O O Hf O O O Hf O O O O Hf Hf O Hf Hf Hf O O O Hf O O O O O Hf Ag Ag Be O O Be O O Ag Ag Ag O Ag", "tags": "0111010001010011100100100000110011000100101011101110101000011010111101111122111211212222112221121111121221112222222211111211121212211212222112221111111111111", "positions_angstrom": [[2.293, 9.936, 7.429], [7.713, 0.607, 10.4], [6.181, 9.302, 13.463], [2.719, 5.862, 10.71], [10.026, 10.475, 7.634], [9.263, 7.288, 12.36], [7.614, 9.796, 6.325], [3.198, 8.731, 6.835], [0.568, 2.601, 8.902], [3.933, 1.721, 13.227], [9.346, 1.275, 5.537], [3.975, 9.782, 11.382], [1.461, 1.271, 8.91], [9.196, 4.045, 5.669], [5.999, 3.011, 12.153], [6.51, 5.857, 9.952], [7.312, -0.052, 13.317], [6.15, 9.936, 8.481], [1.002, 10.329, 8.329], [7.303, 3.797, 11.71], [3.392, 6.002, 7.711], [3.493, 7.612, 7.988], [7.596, 5.226, 12.589], [0.441, 7.893, 6.034], [5.853, 1.203, 6.519], [0.282, 7.858, 7.676], [1.754, 5.787, 7.777], [6.083, 5.442, 6.976], [7.176, 4.384, 10.202], [4.957, 0.269, 10.57], [0.398, 6.431, 8.486], [9.341, 2.633, 6.458], [5.223, 5.985, 10.907], [3.63, 3.38, 11.08], [2.081, 8.043, 5.762], [0.166, 2.857, 7.36], [4.703, 9.292, 6.353], [2.927, 4.388, 10.032], [6.062, 10.117, 6.864], [10.09, 9.16, 5.453], [2.873, 7.052, 15.502], [6.029, 2.026, 8.98], [3.885, 6.773, 11.414], [9.2, 10.286, 6.229], [0.835, 9.429, 9.655], [1.477, 3.768, 9.58], [0.947, 9.848, 11.198], [9.614, 5.577, 7.891], [10.21, 0.416, 11.537], [4.396, 3.084, 12.509], [9.733, 2.296, 9.754], [6.267, 6.156, 8.419], [3.838, 8.282, 10.765], [4.55, 5.86, 6.51], [2.456, 10.402, 11.534], [10.116, 6.56, 5.523], [7.469, 5.895, 6.203], [5.995, 3.833, 6.98], [8.076, 2.392, 7.438], [6.246, 0.568, 9.656], [4.736, 9.58, 12.79], [9.087, 5.544, 6.314], [9.034, 1.419, 10.916], [3.85, 4.76, 8.681], [0.924, 8.401, 11.978], [0.757, 5.706, 12.638], [7.522, 6.967, 10.545], [0.226, 6.901, 11.728], [6.465, 2.39, 7.462], [8.522, 2.69, 11.89], [0.205, 6.601, 10.091], [7.751, 6.879, 12.141], [5.947, 4.266, 18.893], [0.713, 0.446, 18.434], [4.293, 0.429, 20.527], [7.785, 1.691, 22.106], [6.763, 7.857, 12.942], [0.818, 5.784, 18.335], [3.875, 1.342, 15.206], [6.031, 2.842, 22.535], [4.432, 1.584, 17.362], [4.235, 5.806, 14.801], [9.531, 4.276, 21.004], [2.924, 10.154, 15.542], [4.293, 5.679, 20.522], [9.538, 0.4, 22.48], [0.782, 0.434, 20.523], [4.287, 6.938, 22.103], [4.434, 8.853, 17.27], [5.979, 6.8, 18.21], [9.541, 8.092, 22.533], [7.789, 8.407, 20.72], [4.29, 8.406, 20.715], [7.586, 4.329, 16.828], [1.068, 2.192, 17.783], [4.286, 1.691, 22.106], [0.613, 9.735, 16.873], [4.209, 5.65, 18.388], [9.358, 10.016, 18.822], [6.078, 3.062, 17.212], [5.834, 9.477, 15.044], [0.783, 1.692, 22.105], [2.464, 2.617, 15.612], [0.782, 3.158, 20.714], [0.784, 6.942, 22.1], [2.476, 9.908, 18.778], [4.528, 4.659, 16.614], [7.499, 0.642, 15.213], [6.042, 0.401, 22.478], [4.285, 3.153, 20.711], [2.535, 5.649, 22.466], [9.538, 9.528, 21.007], [7.781, 5.684, 20.523], [2.534, 4.272, 21.001], [7.783, 3.157, 20.716], [0.777, 5.682, 20.52], [4.248, 4.259, 13.581], [2.541, 4.518, 18.907], [5.862, 6.747, 15.25], [9.498, 8.431, 17.364], [0.583, 7.271, 16.842], [2.535, 8.089, 22.532], [5.963, 1.977, 15.376], [4.441, -0.03, 18.421], [9.557, 4.55, 18.852], [6.036, 5.649, 22.479], [9.494, 7.086, 18.832], [6.035, 8.091, 22.537], [6.301, 8.122, 16.6], [6.041, 9.524, 21.009], [7.793, 0.434, 20.525], [2.366, 8.462, 16.811], [7.869, 5.744, 18.351], [6.034, 4.276, 21.006], [7.964, 9.55, 16.437], [9.533, 2.843, 22.533], [2.535, 0.4, 22.474], [7.787, 6.939, 22.107], [2.534, 2.84, 22.531], [6.293, 9.871, 18.883], [2.678, 7.006, 18.292], [0.788, 8.408, 20.709], [9.532, 5.65, 22.476], [2.538, 9.524, 21.006], [10.019, 3.737, 13.439], [9.342, 2.599, 17.499], [1.71, 3.261, 16.835], [1.021, 4.631, 16.706], [3.81, 6.85, 12.997], [7.601, 0.368, 18.884], [8.098, 7.039, 16.745], [9.027, 1.733, 14.913], [0.575, 1.786, 15.031], [7.852, 5.108, 14.846], [0.891, 5.566, 14.782], [7.316, 1.584, 17.882], [2.436, 8.732, 13.813]]}, "run_times": ["melt and quench of 2 cells with the learned potential PET-MAD, 64 runs (157 atoms): 2,013 to 5,368 s each on 4 vCPUs (AMD EPYC, Intel Xeon).", "r²SCAN relaxation, 124 runs (157 atoms): 107 to 749 s each on 16 vCPUs (AMD EPYC, Intel Xeon).", "HSE06 single point, 4 runs (157 atoms): 592 to 692 s each on 16 vCPUs (AMD EPYC)."]}